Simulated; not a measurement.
{"title": "NH₃ breaking the last Si–O back bond of (*O)SiF₃, on α-quartz SiO₂(0001) with 9.7 geminal silanols per nm² (after 1 HF)", "sort": "cleavage of the last back bond", "process": "chemical etching, by neutral molecules or atoms in a vacuum, with no ions, light or solvent", "equation": "(*O)SiF₃ + NH₃(g) → *OH + SiF₃(NH₂)(g)", "notation": "A star marks an atom that is bound to the rest of the solid, a dot a dangling bond, and (g) one molecule or atom in the gas.", "surface": "α-quartz SiO₂(0001) with 9.7 geminal silanols per nm². On the reacting Si atom, F and F took the place of OH and OH. The surface had already been through (*O)₂SiF₂ + HF(g) → (*O)SiF₃ + *OH. Each earlier step gave the lowest such product that a search found, whatever its barrier.", "molecules": ["NH₃, ammonia"], "series": [{"series": "A molecule breaks one of a surface atom's bonds (the proton's relay: none; the surface: α-quartz SiO₂(0001) with 9.7 geminal silanols per nm²; the site: 1; the bond: to *O (a back bond); the atom's end groups: F₃; the atom's bonds to the solid: 1; the earlier steps: 1 × HF)", "what_changes": "the etchant", "here": "NH₃"}, {"series": "A molecule breaks one of a surface atom's bonds (the etchant: NH₃; the proton's relay: none; the surface: α-quartz SiO₂(0001) with 9.7 geminal silanols per nm²; the site: 1; the atom's end groups at first: F₂; the kind of bond: one to the solid; the earlier steps' gas: HF)", "what_changes": "the number of earlier steps on that atom", "here": "1, (*O)SiF₃, bond to *O (a back bond)"}], "method": {"slab": "The slab was cut from the bulk crystal, with five planes of Si. Its lowest layers are held at the bulk's places, and their cut bonds are capped with OH. Its top was annealed with the learned potential PET-MAD-S 1.6, and r²SCAN+rVV10 then chose among several forms. For this record DFT relaxed all but the 56 held atoms of the slab's 147 (Si₃₅H₂₇O₈₂F₃), in a periodic cell of 12.88 by 12.88 Å at 120° (1.44 nm²) that is 25 Å high. The cell's sides and the held atoms' places were set beforehand, with our DFT code, another plane-wave PAW code.", "dft": "Plane-wave PAW DFT in VASP 6.6.1, with a cutoff of 500 eV, the Γ point alone, Gaussian smearing of 0.01 eV and a dipole correction. Each gas is one molecule in a box, at the same cutoff. The PAW datasets are VASP's F_GW_new, H_GW, N_GW_new, O_GW_new and Si, whose projectors are applied in real space on slabs. Structures were converged on r²SCAN+rVV10's own forces, to 0.03 eV/Å unless a doubt says otherwise, by our optimiser, in which a learned potential only chooses the next point. Each energy is then a single point from a fresh start, with its total moment held at a whole number. Where a closed shell on a slab had orbitals that polarise easily, or a narrow gap, a start with opposed moments was tried too, and a triplet if that won, if the gap was narrow or, in r²SCAN+rVV10, if one atom had filled and empty levels close together. A molecule with a small gap was tried at other total moments. Other methods began from r²SCAN+rVV10's moments, and on a slab kept an open shell's total. The lowest state is given, and that search can miss a lower one. The values in HSE06-D3(BJ), rev-vdW-DF2 and RPBE are such single points on r²SCAN+rVV10's structures, and not those methods' own minima or saddles. RPBE has no dispersion term, so can put a state that dispersion binds, as it does a large adsorbed molecule, far too high. Short launches in RPBE start each run, seed its spins, and print the charges of r²SCAN+rVV10's orbitals, which they then hold still. Their energies and forces, of which VASP can warn, aren't used. HSE06's exact exchange is on VASP's coarser grid (PRECFOCK = Fast), which by an estimate puts about 1% of such cases off by 0.02 to 0.05 eV, or over 10% of a small value.", "search": "Paths were searched with the potential PET-MAD (PET-MAD-S 1.6, learned from r²SCAN without spin), with D3(BJ) added. From 1 choice of reacting atoms it relaxed 173 poses with the bonds half made, tried to climb from 23 of them to saddles, and drove the bonds from 16 other starts, and found 22 paths, repeats included. 4 of the lowest paths were then tried in DFT. The record gives one that runs downhill from the gas if there is one, and otherwise the lowest, preferring those without side reactions. Each saddle has a negative curvature in DFT, and was followed down on both sides. A lower path, or another reaction altogether, may exist. Any barrier between the gas and the path's start wasn't searched for in DFT. Beside those counts, a second search from 34 new starts, with another learned potential, offered DFT two further paths. The path that is given came from it. The lowest product was also sought by a second search, from new starts.", "clusters": "A value “on a cluster” is the slab's in HSE06-D3(BJ), plus the named method's less HSE06-D3(BJ)'s on H6F3NOSi2, which is cut from each structure around the reacting atoms, with H on its 3 cut bonds. A gas is its own cluster. Those runs are PySCF's, all-electron and scalar-relativistic (X2C), with density fitting and no counterpoise correction. The functionals are in x2c-TZVPPall with added diffuse functions, and the VV10 and rVV10 terms are evaluated on densities that were converged without them. CCSD(T) is on restricted Hartree–Fock orbitals in x2c-TZVPPall, with a frozen core, and without the empty natural orbitals that MP2 and HSE06 hardly fill. MP2 adds those orbitals and the step to x2c-QZVPPall with diffuse functions, without extrapolating. Whatever the cluster leaves out, such as most of a molecule's binding by dispersion, stays the hybrid's. As a test of the cut, the change from r²SCAN+rVV10 to HSE06-D3(BJ) in the barrier differs by 0.16 eV between cluster and slab, or 11% of that value. In six steps of deposition, ωB97M-V's values on a cluster lay a mean 0.07 eV (6%) from its values on the whole slab in our DFT code, mostly binding more, and 0.19 eV (25%) for one adsorption.", "zero_point_terms": "They are harmonic, from the vibrations of 10 atoms at and around the reacting bonds, with all the others held. DFT's are from central differences of 0.03 Å, which soften the turning of an X–H, so that a free H₂'s or HF's reads up to about 200i cm⁻¹. "}, "known_errors": ["Where 17 saddles from the same search were set against experiments, mostly for small molecules on silicon and metals, r²SCAN+rVV10's energy from the gas was off by 0.38 eV on average (70% of their mean size), and too low in 16. Against seven measured activation energies of eliminations from silanes, halodisilanes and germanes in the gas, r²SCAN+rVV10 with zero-point terms was off by 0.18 eV on average (8%), and missed our mark on the changes between like reactions (0.28 eV off, or about 100% of their mean size). On those molecules ωB97M-V (7%) and CCSD(T) (5%) met our marks. The highest step of one atom's removal didn't predict the measured activation energies of eight whole etches of Si and SiO₂, and missed our mark. Three of those, all by halogens or their atoms, had a stage for which no path to a stable product was found, and the other five were off by 0.8 eV on average (about 80%). These checks, and any counts of repeated searches, are from calculations in our DFT code, another code. The quickest 26 of 28 steps that were searched afresh in both codes had the same sort of outcome, though in one a search found only a part of the path. Their r²SCAN+rVV10 barriers and other energies differed by a mean 0.018 eV (under 2%), and by at most 0.05 eV but for two reaction energies (0.13 and 0.28 eV), whose searches probably found different products. The other 2 weren't compared.", "In a random 44 steps with a whole barrier, a harder search from another seed moved that by a mean 0.04 eV (3%), and lowered no highest saddle by over 0.05 eV, but in two it found only a barrier 0.3 or 0.5 eV (5 or 48%) higher. Of eight with a partial or stray path, it lowered one by 1.05 eV (75% of those barriers' mean). Of 11 with no barrier, it gave a saddle in one. ", "Energies are electronic ones, extrapolated to no smearing, with no zero-point, thermal or entropy terms and no spin–orbit coupling. They hold for this slab and coverage, and the slab's size wasn't varied for this case.", "A surface that earlier steps prepared may not be in its lowest form. "], "doubts": ["Some of these results are doubtful; see the notes after them."], "reacting_bonds": {"mechanism_searched": "The reacting Si atom gains NH₂, and the O atom from which it parts gains H.", "site_and_mechanism": "directly", "bonds_to_form": ["Si85–N148", "O78–H149"], "bonds_to_break": ["N148–H149", "Si85–O78"]}, "outcome": "Two saddles were found on the path. The step's largest rise is from the adsorbed complex to the products apart.", "values": [{"quantity": "barrier", "definition": "The energy of saddle 2 less that of the adsorbed complex. It's the path's largest rise from a minimum to a later saddle. The path itself starts 1.08 eV above the latter, and no barrier between those two was calculated. Each method takes its own largest such value, among the sound states that it calculated, so in RPBE it's from the adsorbed complex to saddle 1.", "eV": {"r²SCAN+rVV10": 1.44, "CCSD(T) on a cluster": 1.48, "HSE06-D3(BJ)": 1.35, "rev-vdW-DF2": 1.21, "RPBE": 1.41, "ωB97M-V on a cluster": 1.4}, "agreement": "The slab's 3 methods with dispersion span 0.23 eV, or 16% of r²SCAN+rVV10's value.", "zero_point_term_to_add_eV": {"r²SCAN+rVV10": 0.0}}, {"quantity": "saddle's energy from the gas", "definition": "The energy of saddle 2 less that of the reactants apart. It's negative where the saddle lies below the gas's level. Each method takes its own largest such value, among the sound states that it calculated, so in RPBE it's from the reactants apart to saddle 1.", "eV": {"r²SCAN+rVV10": 0.64, "CCSD(T) on a cluster": 0.72, "HSE06-D3(BJ)": 0.59, "rev-vdW-DF2": 0.44, "RPBE": 0.9, "ωB97M-V on a cluster": 0.64}, "agreement": "The slab's 3 methods with dispersion agree on the sign, and span 0.20 eV, or 31% of r²SCAN+rVV10's value. RPBE, without dispersion, has the same sign as r²SCAN+rVV10.", "zero_point_term_to_add_eV": {"r²SCAN+rVV10": 0.1}}, {"quantity": "reverse barrier", "definition": "The energy of saddle 1 less that of intermediate 2. It's the largest such rise on the way back from the path's end. Each method takes its own largest such value, among the sound states that it calculated, so in CCSD(T) on a cluster it's from the path's end to saddle 2; and in RPBE it's from the path's end to saddle 1.", "eV": {"r²SCAN+rVV10": 0.63, "CCSD(T) on a cluster": 0.65, "HSE06-D3(BJ)": 0.66, "rev-vdW-DF2": 0.67, "RPBE": 1.11, "ωB97M-V on a cluster": 0.63}, "agreement": "The slab's 3 methods with dispersion span 0.04 eV, or 6% of r²SCAN+rVV10's value.", "zero_point_term_to_add_eV": {"r²SCAN+rVV10": -0.05}}, {"quantity": "largest rise", "definition": "Each method's own largest rise from one state to a later one, between the reactants and the products, among the states that it calculated. In r²SCAN+rVV10 it's from the adsorbed complex to the products apart. In r²SCAN+rVV10 its surface after the step lies 0.36 eV above the lowest product found, so a better way to the gas may need up to that much less.", "eV": {"r²SCAN+rVV10": 1.71, "CCSD(T) on a cluster": 1.64, "HSE06-D3(BJ)": 1.57, "rev-vdW-DF2": 1.49, "RPBE": 1.41, "ωB97M-V on a cluster": 1.59}, "agreement": "The slab's 3 methods with dispersion span 0.22 eV, or 13% of r²SCAN+rVV10's value.", "zero_point_term_to_add_eV": {"r²SCAN+rVV10": -0.09}}, {"quantity": "adsorption energy", "definition": "The energy of the adsorbed complex less that of the reactants apart. It's negative where the gas binds, before it reacts. Only places near the reacting sites were searched.", "eV": {"r²SCAN+rVV10": -0.8, "CCSD(T) on a cluster": -0.76, "HSE06-D3(BJ)": -0.76, "rev-vdW-DF2": -0.77, "RPBE": -0.51, "ωB97M-V on a cluster": -0.76}, "agreement": "The slab's 3 methods with dispersion agree on the sign, and span 0.04 eV, or 5% of r²SCAN+rVV10's value. RPBE, without dispersion, has the same sign as r²SCAN+rVV10.", "zero_point_term_to_add_eV": {"r²SCAN+rVV10": 0.1}}, {"quantity": "reaction energy", "definition": "The energy of the products apart less that of the reactants apart. It's negative where the step releases energy. The surface after was relaxed from this path's end, and may not be in its lowest form.", "eV": {"r²SCAN+rVV10": 0.91, "CCSD(T) on a cluster": 0.88, "HSE06-D3(BJ)": 0.82, "rev-vdW-DF2": 0.73, "RPBE": 0.02, "ωB97M-V on a cluster": 0.83}, "agreement": "The slab's 3 methods with dispersion agree on the sign, and span 0.18 eV, or 20% of r²SCAN+rVV10's value.", "zero_point_term_to_add_eV": {"r²SCAN+rVV10": 0.01}}, {"quantity": "reaction energy to the lowest product found", "definition": "The same equation's energy, to the lowest product of a separate search over sites and conformers, which a learned potential proposed and DFT relaxed. No path to that product was calculated. This case's series take this value. Its route or site: directly. In it O78 is bonded to H149 and Si66; H149 is bonded to O78.", "eV": {"r²SCAN+rVV10": 0.56, "HSE06-D3(BJ)": 0.44, "rev-vdW-DF2": 0.36, "RPBE": -0.35}, "agreement": "The slab's 3 methods with dispersion agree on the sign, and span 0.20 eV, or 36% of r²SCAN+rVV10's value. RPBE, without dispersion, has the opposite sign to r²SCAN+rVV10."}, {"quantity": "reaction energy before anything leaves", "definition": "The energy of the path's end less that of the reactants apart.", "eV": {"r²SCAN+rVV10": 0.07, "CCSD(T) on a cluster": 0.07, "HSE06-D3(BJ)": -0.02, "rev-vdW-DF2": -0.07, "RPBE": -0.21, "ωB97M-V on a cluster": 0.02}, "agreement": "The slab's 3 methods with dispersion disagree on the sign, and span 0.14 eV. RPBE, without dispersion, has the opposite sign to r²SCAN+rVV10.", "zero_point_term_to_add_eV": {"r²SCAN+rVV10": 0.07}}, {"quantity": "desorption energy of what leaves", "definition": "The energy of the products apart less that of the path's end. It includes the surface's relaxation afterwards, and no barrier to it was searched for. In r²SCAN+rVV10 its surface after the step lies 0.36 eV above the lowest product found, so a better way to the gas may need up to that much less.", "eV": {"r²SCAN+rVV10": 0.85, "CCSD(T) on a cluster": 0.81, "HSE06-D3(BJ)": 0.83, "rev-vdW-DF2": 0.8, "RPBE": 0.23, "ωB97M-V on a cluster": 0.81}, "agreement": "The slab's 3 methods with dispersion agree on the sign, and span 0.05 eV, or 6% of r²SCAN+rVV10's value. RPBE, without dispersion, has the same sign as r²SCAN+rVV10.", "zero_point_term_to_add_eV": {"r²SCAN+rVV10": -0.06}}], "rate_constants": {"about": "log₁₀ of rates in s⁻¹ over one saddle at one site, by harmonic transition-state theory. Each takes its method's energies, and r²SCAN+rVV10's quantum vibrations of the atoms that the zero-point terms cover, with those under 50 cm⁻¹ raised to that. The spread is that of the methods with dispersion. It isn't the whole error, since tunnelling, other paths, anharmonic motion and the other atoms' entropy are left out. None is given where a barrier is too low for the theory, or from a molecule that the method binds by under 3kT. They haven't been checked against measurements, and aren't rates of growth or etching.", "tables": [{"of": "From the gas over saddle 2. It's for a free site and an ideal gas at 1 Torr, and holds while adsorbed molecules mostly desorb again. None is given where they would mostly fill the site. The products lie above this saddle, so the whole step can be far slower. In RPBE another of the path's rises is larger, so there the step can be slower than this.", "rates": [{"celsius": 250, "log10_per_second": {"r²SCAN+rVV10": -4.7, "CCSD(T) on a cluster": -5.4, "HSE06-D3(BJ)": -4.2, "rev-vdW-DF2": -2.8, "RPBE": -4.3, "ωB97M-V on a cluster": -4.7}, "spread_in_decades": 2.6}, {"celsius": 600, "log10_per_second": {"r²SCAN+rVV10": -1.9, "CCSD(T) on a cluster": -2.3, "HSE06-D3(BJ)": -1.6, "rev-vdW-DF2": -0.7, "RPBE": -1.6, "ωB97M-V on a cluster": -1.9}, "spread_in_decades": 1.6}]}, {"of": "From the adsorbed complex over saddle 2. The molecule can desorb instead, so this doesn't rank gases by how readily they react. The products lie above this saddle, so the whole step can be far slower. In RPBE another of the path's rises is larger, so there the step can be slower than this.", "rates": [{"celsius": 25, "log10_per_second": {"r²SCAN+rVV10": -11.9, "CCSD(T) on a cluster": -12.5, "HSE06-D3(BJ)": -10.3, "rev-vdW-DF2": -8.0, "RPBE": -6.2, "ωB97M-V on a cluster": -11.2}, "spread_in_decades": 4.5}, {"celsius": 250, "log10_per_second": {"r²SCAN+rVV10": -1.6, "CCSD(T) on a cluster": -1.9, "HSE06-D3(BJ)": -0.7, "rev-vdW-DF2": 0.7, "RPBE": 1.6, "ωB97M-V on a cluster": -1.2}, "spread_in_decades": 2.6}, {"celsius": 600, "log10_per_second": {"r²SCAN+rVV10": 3.8, "CCSD(T) on a cluster": 3.6, "HSE06-D3(BJ)": 4.4, "rev-vdW-DF2": 5.2, "RPBE": 5.8, "ωB97M-V on a cluster": 4.1}, "spread_in_decades": 1.6}]}, {"of": "Backwards from intermediate 2 over saddle 1. The molecule can desorb instead, so this doesn't rank gases by how readily they react. In CCSD(T) on a cluster another of the path's rises is larger, so there the step can be slower than this.", "rates": [{"celsius": 25, "log10_per_second": {"r²SCAN+rVV10": 3.2, "CCSD(T) on a cluster": 4.1, "HSE06-D3(BJ)": 2.6, "rev-vdW-DF2": 2.5, "RPBE": null, "ωB97M-V on a cluster": 3.2}, "spread_in_decades": 1.6}, {"celsius": 250, "log10_per_second": {"r²SCAN+rVV10": 7.8, "CCSD(T) on a cluster": 8.3, "HSE06-D3(BJ)": 7.4, "rev-vdW-DF2": 7.4, "RPBE": null, "ωB97M-V on a cluster": 7.8}, "spread_in_decades": 0.9}, {"celsius": 600, "log10_per_second": {"r²SCAN+rVV10": 10.2, "CCSD(T) on a cluster": 10.5, "HSE06-D3(BJ)": 10.0, "rev-vdW-DF2": 10.0, "RPBE": null, "ωB97M-V on a cluster": 10.2}, "spread_in_decades": 0.5}]}]}, "notes": ["Where two minima follow each other on the path, the saddle between them wasn't located. They can differ in conformation or in bonding."], "states": {"about": "All of these are r²SCAN+rVV10's, unless a key names another method. An atom's number is its place in the cell, and a bonded neighbour is any atom within about 1.3 times the sum of the covalent radii, which at a saddle can be a mere contact. Energies count from the surface before the step, with any arriving gas far away. An imaginary wavenumber is from DFT's curvature along a direction that the optimiser's model gave, so its size is roughly a lower limit. Stiff vibrations are the harmonic ones above 1300 cm⁻¹, of the atoms around the reacting bonds alone. A slab's gap and edges are those of the whole thin slab at its k-points, surface states and underside included, so they aren't the material's own. Where a molecule has no bound empty level, its LUMO is a state of its box. The dipole is the whole cell's, and is positive where its positive end is on top. Bader's charges are from VASP's smooth valence density, in basins that critic2 found, and in tests lay up to 0.23 e from those of our DFT code (about 6% of Si's, and 10% of H's). ", "in_order": [{"state": "the surface before the step", "is": "a minimum", "lengths_Å": {"Si85–O78": 1.58}, "bonded_neighbours_Å": {"O78": "Si85 1.58, Si66 1.62", "Si85": "F145 1.57, F146 1.58, F144 1.60, O78 1.58"}, "bader_charges_e": {"O78": -1.63, "Si85": 3.29}, "gap_eV": {"r²SCAN+rVV10": 6.26, "HSE06-D3(BJ)": 7.45}, "band_edges_from_the_vacuum_eV": {"r²SCAN+rVV10": {"highest_filled": -8.18, "lowest_empty": -1.92}, "HSE06-D3(BJ)": {"highest_filled": -9.12, "lowest_empty": -1.66}}, "dipole_e_Å": -0.07, "angles_deg": {"Si85–O78–Si66": 161}}, {"state": "the arriving gas", "is": "a molecule of NH₃", "lengths_Å": {"N148–H149": 1.01}, "stiff_vibrations_per_cm": [1663, 1665, 3449, 3570, 3574], "bonded_neighbours_Å": {"N148": "H150 1.01, H149 1.01, H151 1.01", "H149": "N148 1.01"}, "bader_charges_e": {"N148": -1.23, "H149": 0.41}, "homo_lumo_gap_eV": {"r²SCAN+rVV10": 6.21, "HSE06-D3(BJ)": 6.75}}, {"state": "the adsorbed complex", "is": "a minimum off the path, the lowest that was found with the gas whole, which may lie at another site", "energy_eV": -0.8, "lengths_Å": {"N148–H149": 1.02, "N148–H127": 1.65, "N148–O121": 2.67}, "stiff_vibrations_per_cm": [1651, 1671, 3415, 3522, 3554], "bonded_neighbours_Å": {"O121": "H127 1.03, Si87 1.62", "H127": "O121 1.03", "N148": "H149 1.02, H151 1.02, H150 1.02", "H149": "N148 1.02"}, "bader_charges_e": {"O121": -1.51, "H127": 0.67, "N148": -1.29, "H149": 0.45, "sum over the atoms from the gas": 0.09}, "gap_eV": {"r²SCAN+rVV10": 6.21, "HSE06-D3(BJ)": 7.25}, "dipole_e_Å": 0.34}, {"state": "the path's start", "is": "a minimum", "energy_eV": 0.27, "lengths_Å": {"Si85–N148": 3.03, "O78–H149": 4.01, "N148–H149": 1.01, "Si85–O78": 1.58}}, {"state": "saddle 1", "is": "a saddle", "energy_eV": 0.31, "lengths_Å": {"Si85–N148": 2.59, "O78–H149": 3.42, "N148–H149": 1.01, "Si85–O78": 1.59}, "angles_deg": {"H149–N148–Si85": 128, "O78–Si85–N148": 93, "N148–H149–O78": 64, "Si85–O78–H149": 73}, "stiff_vibrations_per_cm": [1643, 1666, 3387, 3518, 3579], "bonded_neighbours_Å": {"O78": "Si85 1.59, Si66 1.63", "Si85": "F146 1.57, F144 1.59, F145 1.60, O78 1.59", "N148": "H149 1.01, H150 1.01, H151 1.02", "H149": "N148 1.01"}, "bader_charges_e": {"O78": -1.63, "Si85": 3.27, "N148": -1.34, "H149": 0.46}, "gap_eV": {"r²SCAN+rVV10": 6.17, "HSE06-D3(BJ)": 7.22}, "dipole_e_Å": 0.25}, {"state": "intermediate 1", "is": "a minimum", "energy_eV": -0.15, "lengths_Å": {"Si85–N148": 1.93, "O78–H149": 2.66, "N148–H149": 1.02, "Si85–O78": 1.64}}, {"state": "intermediate 2", "is": "a minimum", "energy_eV": -0.31, "lengths_Å": {"Si85–N148": 1.85, "O78–H149": 2.5, "N148–H149": 1.04, "Si85–O78": 1.73}, "stiff_vibrations_per_cm": [1412, 1621, 1656, 3146, 3258, 3497], "bonded_neighbours_Å": {"O78": "Si66 1.62, Si85 1.73", "Si85": "F145 1.62, F144 1.63, F146 1.65, O78 1.73, N148 1.85", "N148": "H151 1.02, H150 1.03, H149 1.04, Si85 1.85", "H149": "N148 1.04"}, "bader_charges_e": {"O78": -1.61, "Si85": 3.27, "N148": -1.53, "H149": 0.56}, "gap_eV": {"r²SCAN+rVV10": 6.22, "HSE06-D3(BJ)": 7.38}, "dipole_e_Å": 0.03}, {"state": "saddle 2", "is": "a saddle", "energy_eV": 0.64, "lengths_Å": {"Si85–N148": 1.76, "O78–H149": 1.81, "N148–H149": 1.05, "Si85–O78": 3.05}, "angles_deg": {"H149–N148–Si85": 103, "O78–Si85–N148": 63, "N148–H149–O78": 146, "Si85–O78–H149": 47}, "stiff_vibrations_per_cm": [1413, 1570, 1626, 2936, 3153, 3183], "bonded_neighbours_Å": {"O78": "Si66 1.59", "Si85": "F145 1.55, F144 1.56, F146 1.56, N148 1.76", "N148": "H151 1.04, H150 1.04, H149 1.05, Si85 1.76", "H149": "N148 1.05"}, "bader_charges_e": {"O78": -1.54, "Si85": 3.25, "N148": -1.65, "H149": 0.58}, "gap_eV": {"r²SCAN+rVV10": 5.72, "HSE06-D3(BJ)": 6.68}, "dipole_e_Å": 0.38}, {"state": "the path's end", "is": "a minimum", "energy_eV": 0.07, "lengths_Å": {"Si85–N148": 1.69, "O78–H149": 0.98, "N148–H149": 2.11, "Si85–O78": 4.39}, "stiff_vibrations_per_cm": [1585, 3414, 3480, 3515], "bonded_neighbours_Å": {"O78": "H149 0.98, Si66 1.65", "Si85": "F146 1.57, F145 1.57, F144 1.59, N148 1.69", "N148": "H151 1.02, H150 1.02, Si85 1.69", "H149": "O78 0.98"}, "bader_charges_e": {"O78": -1.48, "Si85": 3.24, "N148": -1.71, "H149": 0.68}, "gap_eV": {"r²SCAN+rVV10": 6.22, "HSE06-D3(BJ)": 7.34}, "dipole_e_Å": -0.18}, {"state": "the surface after the step", "is": "a minimum", "lengths_Å": {"O78–H149": 0.97}, "stiff_vibrations_per_cm": [3737], "bonded_neighbours_Å": {"O78": "H149 0.97, Si66 1.66", "H149": "O78 0.97"}, "bader_charges_e": {"O78": -1.44, "H149": 0.65}, "gap_eV": {"r²SCAN+rVV10": 6.11, "HSE06-D3(BJ)": 7.26}, "band_edges_from_the_vacuum_eV": {"r²SCAN+rVV10": {"highest_filled": -8.01, "lowest_empty": -1.91}, "HSE06-D3(BJ)": {"highest_filled": -8.94, "lowest_empty": -1.69}}, "dipole_e_Å": 0.01}, {"state": "the leaving gas", "is": "a molecule of SiNH₂F₃", "lengths_Å": {"Si85–N148": 1.67}, "stiff_vibrations_per_cm": [1575, 3578, 3669], "bonded_neighbours_Å": {"Si85": "F145 1.57, F144 1.57, F146 1.58, N148 1.67", "N148": "H150 1.01, H151 1.01, Si85 1.67"}, "bader_charges_e": {"Si85": 3.25, "N148": -1.68}, "homo_lumo_gap_eV": {"r²SCAN+rVV10": 6.93, "HSE06-D3(BJ)": 7.48}}]}, "structures": {"about": "Positions in Å of the reacting groups and the atoms that hold them, with the vacuum along +z. The minima and saddles are r²SCAN+rVV10's. The slab is periodic in its plane, so two bonded atoms may be printed a cell apart.", "the path's start": "Si66 4.10 0.78 12.57; O78 3.82 -0.32 13.74; Si85 3.50 -1.09 15.09; F144 3.59 -0.08 16.31; F145 4.58 -2.19 15.45; F146 2.20 -1.94 15.16; N148 0.86 0.33 15.48; H149 0.47 1.25 15.29; H150 1.44 0.38 16.31; H151 0.06 -0.26 15.69", "saddle 1": "Si66 4.10 0.80 12.61; O78 3.72 -0.21 13.84; Si85 3.33 -1.00 15.16; F144 3.56 -0.11 16.45; F145 4.47 -2.11 15.40; F146 2.12 -2.00 15.21; N148 1.13 0.33 15.46; H149 0.89 1.25 15.09; H150 1.43 0.47 16.42; H151 0.25 -0.19 15.50", "saddle 2": "Si66 4.17 0.86 12.58; O78 3.75 -0.13 13.75; Si85 2.49 -0.51 16.50; F144 3.71 0.39 16.83; F145 2.88 -1.91 15.96; F146 1.61 -0.66 17.79; N148 1.53 0.34 15.29; H149 2.11 0.24 14.42; H150 1.46 1.37 15.44; H151 0.57 -0.03 15.11", "the path's end": "Si66 4.19 0.95 12.53; O78 3.85 -0.13 13.73; Si85 1.11 -0.15 17.16; F144 0.63 1.33 16.83; F145 2.20 -0.06 18.28; F146 -0.12 -0.91 17.77; N148 1.80 -0.79 15.76; H149 3.21 0.07 14.44; H150 1.18 -0.81 14.95; H151 2.22 -1.71 15.84"}, "notes_on_the_results": {"doubts": ["The path's start lies 1.08 eV above the adsorbed complex. No path up to it was converged, so a higher saddle may lie there."]}, "run_times": ["search for the lowest product with the learned potential PET-MAD and D3(BJ), 2 runs (147 to 151 atoms): 500 to 991 s each on 16 vCPUs (AMD EPYC).", "relaxations with the learned potential PET-MAD and D3(BJ) (147 atoms): 961 s on 8 vCPUs (AMD EPYC).", "search for the step's paths with the learned potential PET-MAD and D3(BJ) (151 atoms): 10,564 s on 16 vCPUs (AMD EPYC).", "starts for a second search with the learned potential PET-MAD and D3(BJ) (151 atoms): 1,052 s on 8 vCPUs (AMD EPYC).", "searches for saddles and their ends with a learned potential, and not DFT (151 atoms): 167 s on one shared H100.", "single points on a second search's paths with the learned potential PET-MAD and D3(BJ) (151 atoms): 377 s on 4 vCPUs (AMD EPYC).", "first guesses at the step's saddles with the learned potential PET-MAD and D3(BJ) (151 atoms): 574 s on 16 vCPUs (AMD EPYC).", "relaxations with a learned potential, and not DFT (144 atoms): 43 s on one shared H100.", "checks of the proposed structures with the learned potential PET-MAD and D3(BJ) (151 atoms): 90 s on 8 vCPUs (AMD EPYC).", "single points of a molecule or a capped cluster in HSE06-D3(BJ), ωB97M-V, r²SCAN+rVV10, in a triple-zeta basis, in PySCF, 9 runs (4 to 13 atoms): 16 to 122 s each on 8 vCPUs (AMD EPYC, Intel Xeon).", "CCSD(T) of a molecule or a capped cluster in a triple-zeta basis, with MP2 in a quadruple-zeta one, in PySCF, 4 runs (4 to 9 atoms): 10 to 77 s each on 8 vCPUs (AMD EPYC, Intel Xeon).", "CCSD(T) of a molecule or a capped cluster in a triple-zeta basis, with MP2 in a quadruple-zeta one, in PySCF, 5 runs (13 atoms): 161 to 202 s each on 16 vCPUs (AMD EPYC, Intel Xeon)."]}